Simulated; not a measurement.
{"fragment": "MoBr4", "formula": "MoBr4", "covered_by": "N(CH3)2*, 5 in the cell, or 4.0 a nm²", "face": "tetragonal MoSi₂(112)", "about": "Part of a network of reactions for the thermal atomic layer deposition of MoSi2 on itself. The slab was cut from the crystal at rev-vdW-DF2's lattice (a = 3.215, c = 7.867 Å), and is 8.3 Å thick, with its lowest 57% of atoms held and Si outermost. In rev-vdW-DF2 it had the lowest surface energy of 19 endings of 9 low-index faces that aren't polar, each in its smallest cell, at chemical potentials midway between those of the film's equilibria with its two neighbouring solids. In rev-vdW-DF2's tests of this slab with Cl, CO and an adatom, a finer k-mesh than the energies' moved an energy of adsorption by up to 0.02 eV (1.8%), a wider cell (where the site was the same) by 0.03 eV (2.3%), and more held layers by 0.09 eV (7.4%), where the percentages are of those energies' mean size. Its outer atoms shift off their symmetric places, in patterns that lie within 0.02 eV a cell of one another. The film is taken to be this form of the crystal, though it may grow in another, or be amorphous.", "method": "Plane-wave PAW DFT in our DFT code. rev-vdW-DF2 made the structures and vibrations, from starts that learned potentials proposed, and r²SCAN+rVV10, optB88-vdW and RPBE are single points on those structures. optB88-vdW is close kin to rev-vdW-DF2, so their agreement shows little. RPBE has no dispersion, so it binds large fragments too weakly, to the slab and to each other. A star marks what is adsorbed. Energies are electronic, with no zero-point energy unless they say so. PET-MAD ran with D3 dispersion. The slab is Mo24Si60, with its lowest 48 atoms held, in a cell of 1.24 nm² by 30 Å, with a dipole correction. Its k-mesh is 2×2 shifted for structures and 3×3 for energies, which are extrapolated from a Gaussian smearing of 0.2 eV. Each energy had a search for lower electronic states. rev-vdW-DF2's also tested for a magnet, and the other methods have spin only where it found one. In a bond or a structure the slab's atoms are marked (s) and the layer's (l), and z is from the slab's highest atom under the layer alone. Atoms count as bonded within 1.22 times the sum of their covalent radii plus 0.1 Å, and hollows of different stacking aren't told apart. Wavenumbers are with the slab held still, so by the reduced mass the stretch of a bond to one of its atoms is too low, by up to about half where that atom is much the lighter. The layer is held still too, so the stretch of a heavy atom's bond to one of its light atoms can be several times too low. The layer's copies are spectators, and whatever the equation names is added to them. Every structure has that same count, which stay whole on the slab but are arranged anew, and its energy is taken against the layer alone, as its own search arranged it, which needn't be the lowest way. What is added can squeeze the spectators into the rest of a small cell, which can cost more than on a wide face at this coverage. Only a metal atom that is added, bare or in a complex, may bond to spectators, and not if one of its ligands is their like. Any other bond to one counts as another species, and so as another step. Whether such a layer would form, or last at a process's temperature, isn't tested here.", "the_layer_alone_in_rev-vdW-DF2": {"copies_by_their_bonds": {"N to 1 Si": 5}}, "known_errors": ["Against 9 binding energies of H, O and small molecules on Ru, Rh and Ir, derived from measurements, the mean absolute error was 0.33 eV (29% of the mean size) in rev-vdW-DF2, 0.49 (43%) in r²SCAN+rVV10, 0.33 (29%) in optB88-vdW and 0.29 (25%) in RPBE. In rev-vdW-DF2, all of them were too strong. RPBE's error is mostly that of NH₃ and two alkanes, which it binds too weakly or not at all. In rev-vdW-DF2, 7 differences between them of over 0.2 eV (0.61 on average) were 25% off, and 100% had the right sign. So rev-vdW-DF2 missed our pass mark (0.2 eV and 25%, with differences under 50% off and 85% right in sign). Trends between faces are barely tested. No measured case had a halogen, a precursor or a large ligand, or was on Mo or a compound.", "In all 26 whole reactions that were checked against tabulated enthalpies (of metal halides, carbonyls and RuO₄), all four methods put the way from the gaseous precursor to the film too far uphill, by a mean 1.6 to 1.9 eV a molecule (47% to 57% of the mean size). Their spread doesn't show this error, and how it's shared among the steps is unknown.", "That check is of clean faces. Among spectators only two values were checked, water's binding among O on Ru and CO's barrier to burning among O on Rh (with 0.44 of a layer, against the measured 0.5), and the mean absolute error was 0.18 eV (20% of the mean size) in rev-vdW-DF2, 0.33 (37%) in r²SCAN+rVV10, 0.18 (21%) in optB88-vdW and 0.27 (30%) in RPBE. These are too few for a pass.", "A lower arrangement may exist. A fragment that is no step's reactant has seldom had such a start.", "Of 161 random states and tops on covered faces, a search twice as long from another seed found one lower by over 0.1 eV for 29 (18%), by 1.12 eV at most, and only a higher one for 25. It found one for 1 of the 2 that had none.", "In 14 random cases with no spin in the narrower cells, VASP's r²SCAN+rVV10 gave the saddles' heights over their two ends within 0.008 eV of this program's on average (1.0% of their mean size), and 0.04 eV at worst."], "search": "The learned potential PET-MAD relaxed 56 starts, and then 40 changes to the lowest. The starts brought the free molecule down onto the layer or into a hole in it, or took its poses from the clean face, so a lower form may lie behind a barrier. Some were set aside, as one of the slab's atoms left its site (7 starts); a spectator rose out of contact with the slab (2 starts); it broke up (1 start). Another learned potential relaxed the lowest again. DFT relaxed 5 of the proposed structures.", "reaction": "MoBr4(g) → MoBr4*", "its_energy_eV": {"covered": {"rev-vdW-DF2": -0.53, "r²SCAN+rVV10": -0.64, "optB88-vdW": -0.74, "RPBE": 0.44, "range": "1.18 eV, 201% of their mean size (0.21 eV without RPBE)", "signs": "differ, but only by RPBE's"}, "clean": {"rev-vdW-DF2": -2.99, "r²SCAN+rVV10": -3.01, "optB88-vdW": -2.96, "RPBE": -1.37}}, "rise_from_the_clean_face_eV": {"rev-vdW-DF2": 2.46, "r²SCAN+rVV10": 2.37, "optB88-vdW": 2.22, "RPBE": 1.8, "range": "0.66 eV, 30% of their mean size (0.24 eV without RPBE)", "signs": "agree"}, "in_rev-vdW-DF2": {"bonded": "no bond to the slab", "bonded_on_the_clean_face": "Mo to 1 Mo and 2 Si; Br to 1 Si (×4)", "bonds_to_the_slab_Å": "none, and the nearest contact is 3.07 Å", "own_bonds_Å": {"Mo1–Br2": 2.44, "Mo1–Br3": 2.4, "Mo1–Br4": 2.4, "Mo1–Br5": 2.4}, "bader_charge_e": -0.27, "bader_charges_e": {"Mo1": 1.38, "Br2": -0.42, "Br3": -0.41, "Br4": -0.41, "Br5": -0.41}, "work_function_eV": {"the_layer_alone": 3.76, "with_it": 4.55}, "moment_of_the_cell_μB": 2.22, "wavenumbers_cm-1": "6 9 17 20 25 33 43 47 58 63 73 195 261 294 297", "to_the_nearest_spectators_Å": ["Br2–H(l) 2.77", "Br2–H(l) 2.84", "Br2–H(l) 2.90"], "structure_Å": "Mo1 0.00 0.00 5.23; Br2 -0.39 0.32 2.84; Br3 -1.44 1.51 6.42; Br4 2.29 0.48 5.79; Br5 -0.54 -2.31 5.63; H(l) -2.62 -1.33 2.83; H(l) 1.66 1.99 1.81; H(l) -2.93 1.68 3.10"}, "notes": ["MoBr4* is bound differently on the clean face (Mo to 1 Mo and 2 Si; Br to 1 Si (×4)), so the two faces' values are of unlike states."], "doubts": ["Some of these results are doubtful; see the notes after them."], "notes_on_the_results": {"doubts": ["In rev-vdW-DF2 1 of 5 starts of MoBr4* didn't stay as they were. The lowest of those moved an atom of the surface by 1.9 Å, 0.16 eV below the given state, which may be short-lived.", "On PET-MAD 24 of 112 starts of MoBr4* on the clean face broke up, so it may split as it lands. Its state is only the lowest that stayed whole."]}, "run_times": ["a search for a fragment's layers with the learned potential PET-MAD (165 atoms): 3,953 s on 16 vCPUs (AMD EPYC).", "anneals by molecular dynamics, and relaxations with a learned potential, and not DFT (129 atoms): 100 s on one shared H100.", "relaxations with a learned potential, and not DFT, 2 runs (129 to 134 atoms): 2 to 3 s each on one shared H100.", "rev-vdW-DF2 relaxation of a slab in our DFT code, 10 runs (129 to 134 atoms): 160 to 927 s each on 16 vCPUs (AMD EPYC, Intel Xeon).", "rev-vdW-DF2 single point on a slab in our DFT code, with a search for lower electronic states, 5 runs (129 atoms): 21 to 996 s each on 16 vCPUs (AMD EPYC, Intel Xeon).", "a search for a fragment's poses with the learned potential PET-MAD (89 atoms): 1,270 s on 16 vCPUs (AMD EPYC).", "a search for a fragment's poses among spectators with the learned potential PET-MAD (134 atoms): 2,166 s on 16 vCPUs (Intel Xeon).", "r²SCAN+rVV10 single point on a slab in our DFT code, with a search for lower electronic states, 2 runs (129 atoms): 141 to 206 s each on 16 vCPUs (AMD EPYC, Intel Xeon).", "optB88-vdW single point on a slab in our DFT code, with a search for lower electronic states, 2 runs (129 atoms): 72 to 152 s each on 16 vCPUs (AMD EPYC, Intel Xeon).", "RPBE single point on a slab in our DFT code, with a search for lower electronic states, 2 runs (129 atoms): 55 to 71 s each on 16 vCPUs (AMD EPYC, Intel Xeon).", "rev-vdW-DF2 single point on a slab in our DFT code, with a search for lower electronic states, 2 runs (134 atoms): 172 to 231 s each on 32 vCPUs (AMD EPYC, Intel Xeon).", "rev-vdW-DF2 force constants of an adsorbate by finite differences in our DFT code (134 atoms): 3,008 s on 16 vCPUs (Intel Xeon).", "r²SCAN+rVV10 single point on a slab in our DFT code, with a search for lower electronic states, 2 runs (134 atoms): 234 to 358 s each on 32 vCPUs (AMD EPYC, Intel Xeon).", "optB88-vdW single point on a slab in our DFT code, with a search for lower electronic states, 2 runs (134 atoms): 108 to 135 s each on 32 vCPUs (AMD EPYC).", "RPBE single point on a slab in our DFT code, with a search for lower electronic states, 2 runs (134 atoms): 91 to 117 s each on 32 vCPUs (AMD EPYC).", "rev-vdW-DF2 relaxation with a molecule's height held in our DFT code, with the learned potential PET-MAD choosing the steps, 2 runs (134 atoms): 460 to 846 s each on 16 vCPUs (Intel Xeon)."]}